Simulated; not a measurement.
{"formula": "PdF5", "space_group": "C2/c", "property": "band gap", "method": {"name": "HSE06, without phonons or spin–orbit coupling", "program": "dft", "known_error": "In our one test on a magnet of a 4d or 5d metal HSE06's gap was about 2 eV wider than the measured one, and in 44 magnetic insulators of 3d metals it missed by 0.7 eV on average."}, "notes": ["The least direct gap is taken within one spin.", "Coordinates of k are in the reciprocal axes of the conventional cell.", "The remaining notes are on the crystal's structure and ground state.", "r²SCAN+rVV10 can choose the wrong magnetic order, or give one to a crystal that really has none."], "structure": {"cell": {"a": 9.327, "b": 4.782, "c": 7.022, "beta": 112.01}, "sites": [["Pd", "4a", 0, 0, 0], ["F", "4e", 0, 0.1798, 0.25], ["F", "8f", 0.0941, 0.319, 0.9497], ["F", "8f", 0.1934, 0.1514, 0.6448]], "relaxed_in": "r²SCAN+rVV10", "starting_structure": "a calculated one from the Alexandria database"}, "values": {"band_gap_eV": 1.41, "gap_type": "indirect", "valence_top_at": "zone-boundary point k = (0.5, 0.5, 0)", "conduction_bottom_at": "Γ", "least_direct_gap_eV": 1.45, "least_direct_gap_at": "zone-boundary point k = (0.5, 0.5, 0)", "sizes_of_the_largest_moments_within_atomic_spheres_μB": {"Pd": 0.37, "F": 0.15}}, "ground_state": {"method": "r²SCAN+rVV10", "program": "dft", "energy_above_hull_meV_per_atom": 34, "band_gap_eV": 0.18, "magnetic_order": "ferromagnetic"}, "notes_on_the_results": {"notes": ["Both edges belong to the minority spin."]}, "run_times": {"this_property": ["HSE06 single point with band energies, 2 runs (12 atoms, 75 k-points, spin-polarised): 39 s (bands at 10 k-points) and 41 s (bands at 7 k-points) on 16 vCPUs (AMD EPYC)."]}}